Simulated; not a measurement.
{"formula": "SrLaAgS3", "space_group": "Cmcm", "property": "refractive index and optical absorption", "method": {"name": "r²SCAN+rVV10 by independent particles, moved to HSE06's gap, without excitons, local fields, phonons or spin–orbit coupling", "program": "dft", "known_error": "In our tests on 54 crystals with direct gaps over 1.2 eV, it missed the refractive index measured below the gap by 3% on average, while Abbe numbers were about a quarter too high, and absorption near the edge was often only half the measured."}, "notes": ["r²SCAN+rVV10 misplaces the f levels of La, so the transitions from or to them are unreliable.", "The onsets share the error of HSE06's gap. In our tests on 80 compounds of Cu or Ag, HSE06 missed the measured gap by 0.35 eV on average, and was usually too narrow.", "Coordinates of k are in the reciprocal axes of the conventional cell.", "The remaining notes are on the crystal's structure and ground state.", "r²SCAN+rVV10 puts Cu's and Ag's filled d levels too high, so such a compound's gap is typically 0.6 to 1.1 eV too narrow, and can close."], "structure": {"cell": {"a": 4.14, "b": 13.256, "c": 10.737}, "sites": [["Ag", "4c", 0, 0.4768, 0.25], ["Sr", "4c", 0, 0.7522, 0.25], ["La", "4a", 0, 0, 0], ["S", "4c", 0, 0.0903, 0.25], ["S", "8f", 0, 0.3571, 0.0689]], "relaxed_in": "r²SCAN+rVV10", "starting_structure": "a calculated one from the Open Quantum Materials Database"}, "values": {"refractive_index_at_long_wavelengths": 2.42, "electronic_permittivity": 5.84, "refractive_index_at_589_nm": 2.56, "refractive_index_at_589_nm_by_polarisation": {"along a": 2.6, "along b": 2.54, "along c": 2.55}, "birefringence_at_long_wavelengths": 0.057, "birefringence_at_589_nm": 0.061, "abbe_number": 13, "onset_of_direct_absorption_at_1_per_μm_eV": 3.18, "onset_above_band_gap_eV": 0.47, "onset_of_direct_absorption_at_10_per_μm_eV": 3.84, "direct_absorption_at_589_nm_per_μm": 0, "efficiency_of_an_ideal_solar_cell_0.5_μm_thick_by_direct_absorption_percent": 2.9}, "ground_state": {"method": "r²SCAN+rVV10", "program": "dft", "energy_above_hull_meV_per_atom": 44, "magnetic_order": "none"}, "notes_on_the_results": {"notes": ["Every transition is moved up by 0.52 eV, which makes the least direct gap 2.98 eV, as in HSE06. The band gap in HSE06 is 2.72 eV, and without phonons nothing is absorbed between the two.", "The transition across r²SCAN+rVV10's least direct gap, at a point near k = (0, 0.67, 0), is weak: its Kane energy 2|p|²/m is 0.13 eV, as a mean over polarisations (0.00 along a, 0.00 along b and 0.39 along c). The first transition at that point whose mean Kane energy is 1 eV or more lies 1.18 eV higher.", "Some polarisation reaches 1 per μm at 3.07 eV, and at 3.34 eV all of them do, a spread of 0.27 eV. By axis, it is first reached at 3.15 eV along a, 3.19 eV along b and 3.07 eV along c.", "Up to 10 eV, the mean ε₂, smoothed by 0.1 eV, has peaks of 9.3 at 4.4 eV, 7.1 at 6.0 eV and 6.9 at 7.3 eV.", "Sunlight (AM1.5G) offers 3.8 mA/cm² above the band gap of 2.72 eV, of which a film 500 nm thick on a mirror, with no reflection at its front, absorbs 1.3 by direct transitions. With only the radiative loss of a perfect absorber with that gap, a film's efficiency would be 2.9%."]}, "run_times": {"this_property": ["HSE06 single point with band energies (12 atoms, 48 k-points, bands at 2 k-points): 22 s on 16 vCPUs (AMD EPYC).", "r²SCAN+rVV10 single point with independent-particle optics (12 atoms, 81 k-points, 147 bands, k·p interpolation between the k-points): 91 s on 4 vCPUs (AMD EPYC).", "r²SCAN+rVV10 single point with independent-particle optics (12 atoms, 81 k-points, 1 k-point for the optics, 56 empty bands): 29 s on 4 vCPUs (AMD EPYC).", "Together these used 14 vCPU-minutes."]}}